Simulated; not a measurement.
{"reaction": "[Co(H₂PO₄)(H₂O)₅]²⁺ + H₂PO₄⁻ ⇌ [Co(H₂PO₄)₂(H₂O)₄]⁺ + H₂O", "what": "Binding of H₂PO₄⁻, to give Co(III) with 2 × phosphate, at a net charge of +1", "ligand": {"name": "phosphate", "as_a_neutral_molecule": "H₃PO₄", "SMILES_without_its_movable_protons,_and_with_its_donors_numbered": "[O-:1]P([O-:2])([O-:3])=[O:4]"}, "about": "An equilibrium in water at 25 °C and infinite dilution, of the sort that decides what wet etches, cleans and polishes dissolve and keep in solution. A complex here has one central atom, and is given in its lowest form found, with whatever number of bound waters that has. Ions and ligands are crossed to fill series, so many of these species would really precipitate, polymerise or react further, or form too slowly to be seen, and none of that is considered.", "series": ["Binding of H₂PO₄⁻, to give M(III) with 2 × phosphate, at a net charge of +1", "Binding of L, with a charge of −1, to give Co(III) with 2 × L, at a net charge of +1", "Binding of H₂PO₄⁻, to give Co(III) with n × phosphate, at a net charge of +3 − n"], "method": {"solvent": "There are two models of the water, both inside a continuum. The fuller one gives each solute 12 explicit outer waters, beyond any that are bound to its centre. The other has no outer waters. The continuum has no hydrogen bonds, and hydrates small or highly charged ions too weakly, so without outer waters a reaction that neutralises charge is often too favourable by many powers of ten.", "structures": "The learned potential OrbMol-v2, with a cheap continuum and corrections from DFT, searched the number of bound waters, the donors, the protons' places, the shape and the conformation. The lowest forms were then relaxed in B3LYP-D4 by PySCF, in C-PCM water with SMD's radii, with def2-SVP on H to F, def2-TZVP on heavier atoms (less the main groups' f functions), and diffuse functions on N, chalcogens and halogens. They were ranked by their free energy in ωB97M-V, the main method, less 8 kJ/mol for each bound water, which is our estimate of its gain from outer waters. The lowest was given outer waters, as were any close second and any likely form with one or two more bound waters, which may last only among outer ones. The lowest of those was then taken, by that method and the potential's vibrations, or by DFT's own where those were in doubt. It's used in every method. The model with no outer waters uses the form from which that cluster was begun, which needn't be its own lowest. Except under its clusters, a species is described below as it is with no outer waters.", "outer_waters": "The learned potential searched about 250 arrangements of the outer waters on that form, and B3LYP-D4 relaxed the whole of the likeliest cluster in which the solute keeps its protons and ligands. Its vibrations are from one-sided differences of DFT's forces, less the potential's estimate of their anharmonic error. A solute X has the chemical potential of X(H₂O)₁₂, less that of (H₂O)₁₂ at a twelfth of the liquid's concentration. One minimum so stands for the liquid's many arrangements. Bound waters may come off as it relaxes, which leaves more than 12 outer ones, and those further ones are subtracted at water's own chemical potential. The solute's conformation isn't searched again among the waters, so it may keep an inner hydrogen bond that they would really open. A free ligand, or an ion with only water's ligands, usually has the mean of two or three independent searches. Any CCSD(T) value with outer waters is ωB97M-V's, plus what CCSD(T) changes in the reaction without them, in which each proton is for this counted as H₃O⁺ less H₂O. There is none if a species has another form among the waters.", "free_energies": "All methods share the terms for nuclear motion: a rigid rotor with B3LYP-D4's unscaled harmonic vibrations, from differences of its forces, with Grimme's free-rotor entropy for modes under about 100 cm⁻¹. Small imaginary wavenumbers, which waters' nearly free turns often give, count as real. The terms include the spin's multiplicity and the symmetry number, which for a complex and its clusters is that of its donors on the nearest ideal polyhedron, halved if it's chiral and its ligand isn't. A linear complex has the whole molecule's, if that is larger. Other forms, conformers and orbital degeneracy aren't counted. Solutes are at 1 mol/L, and water is the pure liquid.", "stand_ins": "So it searched again, with a closed-shell element standing in for the centre, for the forms of [Co(H₂PO₄)(H₂O)₅]²⁺, and for the forms of [Co(H₂PO₄)₂(H₂O)₄]⁺. DFT relaxed both results with the real element, and the second was taken if it was clearly lower or a new form.", "energies": "Final energies are single points by PySCF, in the def2-TZVPD basis with density fitting, in SMD's continuum of water at 25 °C, with SMD18's radii for Br and I and at least 2 Å for each metal. Elements past Kr have def2's scalar-relativistic core potentials, and there is no other relativity, no spin–orbit coupling and no counterpoise correction. The second continuum is C-PCM, with 1.2 times the van der Waals radii (1.32 Å for H, and at least 2.4 Å for metals) and no surface tensions. The values in a vacuum are on the same structures. There most ions with two or more negative charges don't bind their last electrons, which only the basis holds in.", "water": "With outer waters, a water molecule's chemical potential is the step from (H₂O)₁₂ to (H₂O)₁₃, by the means of about 16 searches of each. Without them, it's that of one molecule in the continuum, at 55.34 mol/L.", "properties": "Charges, spins and Wiberg's bond orders are of ωB97M-V's orbitals in SMD, in intrinsic atomic orbitals that are built on the free atoms' Hartree–Fock orbitals. The frontier levels are that calculation's too, where the lowest empty one is often a diffuse state, and the dipole is about the centre of mass.", "tests": "Of 464 species that were searched again with twice the starts, 13 came out over 14 kJ/mol lower with outer waters, which is 2.5 powers of ten in a constant, and 13 as much higher. The largest fall was 25 kJ/mol. Of 925 searches of outer waters on ions that had several, 1 ended over 25 kJ/mol above their middle one, or the lower of two. Such a stray is left out, but wouldn't be noticed in a complex with a ligand, which nearly always has only one. In 189 reactions with no outer waters, ωB97M-V/def2-QZVPPD was 2.9 kJ/mol from the main method on average (4.2% of their free energies' mean size). In 189 reactions with no outer waters, ωB97M-V by Psi4 was 0.9 kJ/mol from the main method on average (1.3% of their free energies' mean size).", "runs": "The runs below include those on rival forms, whose warnings needn't apply to the forms that are used."}, "doubts": ["Some of these results are doubtful; see the notes after them."], "results": [{"model": "with 12 outer waters", "equation": "[Co(H₂PO₄)(H₂O)₅]²⁺ + H₂PO₄⁻ ⇌ [Co(H₂PO₄)₂(H₂O)₄]⁺ + H₂O", "known_error": "Against 553 binding constants that were measured, or follow from measured constants, ωB97M-V's values with 12 outer waters were 2.5 powers of ten off on average (50% of their mean size), with a mean error of +1.8. The other methods' average misses were: PBE0-D3(BJ) 3.3, r²SCAN-D4 2.9, CCSD(T) 2.5 (on 131). Between like-charged cases that differ only in the ion or the ligand, the 2741 changes were off by 67% of their measured mean size, and 92% of the 1754 of a power of ten or more had the right sign. Within one oxidation state, the 2708 changes were off by 67% of their measured mean size, and 92% of the 1736 of a power of ten or more had the right sign. The check of ωB97M-V, whose marks were 2 powers of ten, 50% and 85%, was missed. For the 270 with a ligand that we class, like this one, as binding by one donor, the mean error was +0.3, with a standard deviation of 1.9. For the 137 with this case's charges, the mean error was +1.3, with a standard deviation of 2.0. For the 2 with this ion, the mean error was +4.0. For the 30 with this ligand, the mean error was −0.5, with a standard deviation of 2.0.", "scatter": "Independent searches of one solute's outer waters scatter by about 6 kJ/mol, which here is a standard deviation of about 1.5 in the value.", "log₁₀ K of binding": {"ωB97M-V": 3.0, "PBE0-D3(BJ)": 4.1, "r²SCAN-D4": 3.2}, "agreement": "The 3 methods agree in sign, and span 1.1, or 37% of ωB97M-V's value. They share the structures and the model of the water, whose errors aren't in that spread."}, {"model": "with no outer waters", "equation": "[Co(H₂PO₄)(H₂O)₅]²⁺ + H₂PO₄⁻ ⇌ [Co(H₂PO₄)₂(H₂O)₄]⁺ + H₂O", "known_error": "Against 553 binding constants that were measured, or follow from measured constants, ωB97M-V's values with no outer waters were 9.3 powers of ten off on average (185% of their mean size), with a mean error of +9.3. The other methods' average misses were: PBE0-D3(BJ) 10.0, r²SCAN-D4 10.1, LC-ωPBE-D3(BJ) 10.4, CCSD(T) 9.1 (on 188). Between like-charged cases that differ only in the ion or the ligand, the 2741 changes were off by 121% of their measured mean size, and 93% of the 1754 of a power of ten or more had the right sign. Within one oxidation state, the 2708 changes were off by 120% of their measured mean size, and 93% of the 1736 of a power of ten or more had the right sign. The check of ωB97M-V, whose marks were 2 powers of ten, 50% and 85%, was missed. For the 270 with a ligand that we class, like this one, as binding by one donor, the mean error was +6.9, with a standard deviation of 5.1. For the 137 with this case's charges, the mean error was +7.7, with a standard deviation of 4.2. For the 2 with this ion, the mean error was +27.5. For the 30 with this ligand, the mean error was +6.5, with a standard deviation of 3.8.", "log₁₀ K of binding": {"ωB97M-V": 11.4, "PBE0-D3(BJ)": 11.6, "r²SCAN-D4": 12.1, "LC-ωPBE-D3(BJ)": 11.9}, "agreement": "The 4 methods agree in sign, and span 0.7, or 6% of ωB97M-V's value. They share the structures and the model of the water, whose errors aren't in that spread.", "in_another_continuum": {"ωB97M-V in C-PCM": 17.9}}], "free_energy's_parts_kJ_per_mol": {"ωB97M-V energy in a vacuum": -920.7, "ωB97M-V SMD solvation": 830.6, "B3LYP-D4 nuclear motion, with spin and symmetry": 24.8, "total with no outer waters": -65.2, "ωB97M-V change to the model with outer waters": 47.9, "total with 12 outer waters": -17.4}, "species": [{"species": "[Co(H₂PO₄)(H₂O)₅]²⁺", "spin": "singlet", "spins_tried": ["singlet", "quintet"], "coordination_number": 6, "shape": "octahedral", "opposite_each_other": ["H₂O and H₂O", "H₂O and H₂O", "H₂O and phosphoryl O of H₂PO₄"], "bonds_to_the_centre": [{"donor": "phosphoryl O of H₂PO₄", "B3LYP-D4_lengths_Å": [1.882], "ωB97M-V_bond_orders": [0.43]}, {"donor": "H₂O", "B3LYP-D4_lengths_Å": [1.915, 1.92, 1.92, 1.922, 1.935], "ωB97M-V_bond_orders": [0.38, 0.35, 0.35, 0.36, 0.32]}], "ωB97M-V_charges_e": {"Co": 1.51, "H₂PO₄": -0.55, "H₂O, on average": 0.21}, "the_ligands'_movable_protons_are_on": {"phosphoryl O": 2}, "most_positive_proton": {"on": "O", "ωB97M-V_charge_e": 0.456, "B3LYP-D4_bond_length_Å": 0.976}, "ωB97M-V_levels_eV": {"highest filled": -11.403, "lowest empty": -1.249}, "ωB97M-V_dipole_D": 15.45, "ωB97M-V_SMD_solvation_energy_kJ_per_mol": -971.3, "B3LYP-D4_zero_point_energy_kJ_per_mol": 447.1, "symmetry_number": 4, "searched": {"relaxations by the learned potential": 1540, "constitutions ranked by DFT": 70, "forms that DFT began to relax": 35}, "other_forms": [{"form": "[Co(H₃PO₄)(OH)(H₂O)₄]²⁺", "spin": "quintet", "shape": "octahedral", "donors": {"phosphoryl O of H₃PO₄": 1, "H₂O": 4, "OH": 1}, "the_ligands'_movable_protons_are_on": {"phosphoryl O": 3}, "free_energy_above_it_with_no_outer_waters_kJ_per_mol": {"ωB97M-V": 39.4, "PBE0-D3(BJ)": 2.8, "r²SCAN-D4": 31.6, "LC-ωPBE-D3(BJ)": 33.9}}], "its_clusters_with_outer_waters": [{"hydrogen_bonds_given_to_the_outer_waters": 10, "hydrogen_bonds_taken_from_them": 2, "ωB97M-V_charge_on_them_e": 0.88, "B3LYP-D4_bonds_to_the_centre_Å": {"phosphoryl O of H₂PO₄": [1.889], "H₂O": [1.905, 1.926, 1.929, 1.934, 1.936]}, "ωB97M-V_chemical_potential_less_that_with_no_outer_waters_kJ_per_mol": -96.1}]}, {"species": "H₂PO₄⁻", "spin": "singlet", "the_ligands'_movable_protons_are_on": {"phosphoryl O": 2}, "most_positive_proton": {"on": "O", "ωB97M-V_charge_e": 0.425, "B3LYP-D4_bond_length_Å": 0.972}, "ωB97M-V_most_negative_donor's_charge_e": -1.15, "ωB97M-V_levels_eV": {"highest filled": -10.237, "lowest empty": 0.925}, "ωB97M-V_dipole_D": 7.3, "ωB97M-V_SMD_solvation_energy_kJ_per_mol": -314.3, "B3LYP-D4_zero_point_energy_kJ_per_mol": 95.9, "symmetry_number": 1, "searched": {"relaxations by the learned potential": 176, "constitutions ranked by DFT": 1, "forms that DFT began to relax": 2}, "its_clusters_with_outer_waters": [{"hydrogen_bonds_given_to_the_outer_waters": 2, "hydrogen_bonds_taken_from_them": 7, "ωB97M-V_charge_on_them_e": -0.21, "ωB97M-V_chemical_potential_less_that_with_no_outer_waters_kJ_per_mol": -25.5}, {"hydrogen_bonds_given_to_the_outer_waters": 2, "hydrogen_bonds_taken_from_them": 8, "ωB97M-V_charge_on_them_e": -0.24, "ωB97M-V_chemical_potential_less_that_with_no_outer_waters_kJ_per_mol": -30.9}, {"hydrogen_bonds_given_to_the_outer_waters": 2, "hydrogen_bonds_taken_from_them": 6, "ωB97M-V_charge_on_them_e": -0.21, "ωB97M-V_chemical_potential_less_that_with_no_outer_waters_kJ_per_mol": -27.9}]}, {"species": "[Co(H₂PO₄)₂(H₂O)₄]⁺", "spin": "singlet", "spins_tried": ["singlet", "quintet"], "coordination_number": 6, "shape": "octahedral", "opposite_each_other": ["H₂O and H₂O", "H₂O and phosphoryl O of H₂PO₄", "H₂O and phosphoryl O of H₂PO₄"], "bonds_to_the_centre": [{"donor": "phosphoryl O of H₂PO₄", "B3LYP-D4_lengths_Å": [1.889, 1.894], "ωB97M-V_bond_orders": [0.41, 0.41]}, {"donor": "H₂O", "B3LYP-D4_lengths_Å": [1.922, 1.925, 1.933, 1.935], "ωB97M-V_bond_orders": [0.37, 0.34, 0.34, 0.32]}], "ωB97M-V_charges_e": {"Co": 1.5, "H₂PO₄, on average": -0.62, "H₂O, on average": 0.18}, "the_ligands'_movable_protons_are_on": {"phosphoryl O": 4}, "most_positive_proton": {"on": "O", "ωB97M-V_charge_e": 0.453, "B3LYP-D4_bond_length_Å": 0.975}, "ωB97M-V_levels_eV": {"highest filled": -11.141, "lowest empty": -0.919}, "ωB97M-V_dipole_D": 20.6, "ωB97M-V_SMD_solvation_energy_kJ_per_mol": -424.2, "B3LYP-D4_zero_point_energy_kJ_per_mol": 483.9, "symmetry_number": 2, "searched": {"relaxations by the learned potential": 924, "constitutions ranked by DFT": 74, "forms that DFT began to relax": 26}, "other_forms": [{"form": "[Co(H₂PO₄)₂(H₂O)₄]⁺", "spin": "singlet", "shape": "octahedral", "donors": {"phosphoryl O of H₂PO₄": 2, "H₂O": 4}, "the_ligands'_movable_protons_are_on": {"phosphoryl O": 4}, "free_energy_above_it_with_no_outer_waters_kJ_per_mol": {"ωB97M-V": 7.5, "PBE0-D3(BJ)": 7.7, "r²SCAN-D4": 8.2, "LC-ωPBE-D3(BJ)": 7.9}}, {"form": "[Co(H₂PO₄)(H₃PO₄)(OH)(H₂O)₂]⁺", "spin": "quintet", "shape": "trigonal bipyramidal", "donors": {"phosphoryl O of H₃PO₄": 1, "phosphoryl O of H₂PO₄": 1, "OH": 1, "H₂O": 2}, "the_ligands'_movable_protons_are_on": {"phosphoryl O": 5}, "free_energy_above_it_with_no_outer_waters_kJ_per_mol": {"ωB97M-V": 49.1, "PBE0-D3(BJ)": 2.8, "r²SCAN-D4": 39.7, "LC-ωPBE-D3(BJ)": 38.9}}], "B3LYP-D4_harmonic_wavenumbers_cm⁻¹": "61 84 95 108 110 131 142 174 180 187 196 203 209 219 238 255 262 277 291 305 314 358 379 394 401 431 436 454 465 467 471 480 486 496 514 522 583 588 638 688 726 788 796 810 827 860 871 902 905 977 992 1004 1008 1022 1059 1073 1138 1159 1235 1579 1593 1603 1628 3062 3184 3273 3650 3687 3699 3733 3742 3743 3748 3756 3772", "B3LYP-D4_atoms_Å": "Co 0.000 0.000 0.000; O 0.549 0.205 1.795; P 1.914 -0.224 2.388; O 2.906 0.989 2.240; O 1.737 -0.279 3.963; O 2.430 -1.501 1.814; O -0.572 1.805 -0.043; P 0.178 2.889 0.752; O 1.671 2.795 0.644; O -0.334 2.881 2.255; O -0.281 4.300 0.224; O 1.728 0.486 -0.688; O -1.710 -0.565 0.682; O -0.644 -0.170 -1.817; O 0.599 -1.837 -0.061; H -2.413 0.071 0.453; H 1.728 0.468 -1.661; H -1.252 0.556 -2.046; H 1.349 -1.915 0.605; H -1.238 4.483 0.256; H -1.127 -0.999 -1.987; H 1.302 -1.084 4.296; H 1.923 1.423 -0.410; H -0.247 1.990 2.650; H -0.092 -2.459 0.229; H 2.532 1.752 1.713; H -1.672 -0.577 1.657", "its_clusters_with_outer_waters": [{"hydrogen_bonds_given_to_the_outer_waters": 8, "hydrogen_bonds_taken_from_them": 4, "ωB97M-V_charge_on_them_e": 0.68, "B3LYP-D4_bonds_to_the_centre_Å": {"phosphoryl O of H₂PO₄": [1.888, 1.89], "H₂O": [1.917, 1.92, 1.932, 1.951]}, "ωB97M-V_chemical_potential_less_that_with_no_outer_waters_kJ_per_mol": -85.3}], "the_first_cluster's_B3LYP-D4_atoms_Å": "Co 0.000 0.000 0.000; O 0.648 0.043 1.775; P 2.035 -0.340 2.309; O 2.953 0.945 2.232; O 1.886 -0.578 3.855; O 2.647 -1.510 1.590; O -0.648 1.763 0.189; P 0.042 2.870 1.004; O 1.544 2.800 0.997; O -0.576 2.939 2.457; O -0.417 4.237 0.370; O 1.646 0.685 -0.746; O -1.632 -0.719 0.702; O -0.728 -0.107 -1.773; O 0.709 -1.801 -0.248; H -2.411 -0.223 0.318; H 1.493 1.037 -1.682; H -1.341 0.646 -2.001; H 1.496 -1.879 0.363; H -1.423 4.456 0.430; H -1.260 -0.946 -1.895; H 1.542 -1.528 4.154; H 1.868 1.500 -0.234; H -0.318 2.251 3.145; H 0.064 -2.462 0.058; H 2.467 1.735 1.843; H -1.703 -0.567 1.689; O 1.105 -2.856 4.574; H 1.526 -3.438 3.894; H 0.127 -2.922 4.419; O 2.483 -4.071 2.542; H 2.567 -3.177 2.129; H 1.970 -4.595 1.908; O -3.636 0.773 -0.203; H -4.482 0.370 -0.453; H -3.302 1.238 -1.006; O -2.918 4.756 0.533; H -3.256 3.968 1.039; H -3.330 4.696 -0.343; O -0.488 3.825 -2.434; H -0.383 4.119 -1.505; H -0.538 4.632 -2.968; O -2.081 -0.367 3.304; H -2.962 0.024 3.407; H -1.458 0.246 3.764; O -2.167 -2.316 -2.100; H -2.488 -2.600 -1.229; H -1.625 -3.058 -2.415; O -1.590 -2.929 4.179; H -1.839 -3.523 3.454; H -1.825 -2.025 3.862; O -3.502 2.527 1.967; H -3.563 1.864 1.242; H -2.582 2.468 2.283; O -2.405 1.888 -2.398; H -1.802 2.672 -2.448; H -2.814 1.805 -3.273; O 1.346 1.853 -3.076; H 0.902 1.296 -3.734; H 0.708 2.584 -2.892; O -0.167 1.246 4.423; H 0.617 0.655 4.419; H -0.221 1.636 5.309"}], "notes_on_the_results": {"doubts": ["[Co(H₂PO₄)(H₂O)₅]²⁺: In a cluster with outer waters: It has an imaginary wavenumber of 144i cm⁻¹, which was counted as real, so it may not be a minimum."]}, "run_times": ["a search by a learned potential (OrbMol-v2, with a cheap continuum), with single points by B3LYP-D4 in C-PCM water in PySCF, 2 runs (23 to 26 atoms): 224 to 609 s each on 16 vCPUs (AMD EPYC).", "relaxation of the likeliest forms by B3LYP-D4 in C-PCM water, in PySCF, 3 runs (20 to 23 atoms): 408 to 1,472 s each on 8 vCPUs (AMD EPYC).", "a search by a learned potential (OrbMol-v2, with a cheap continuum), with single points and forces by B3LYP-D4 in C-PCM water in PySCF, 6 runs (23 to 27 atoms): 389 to 3,633 s each on 16 vCPUs (AMD EPYC, Intel Xeon).", "a search by a learned potential (OrbMol-v2, with a cheap continuum and a closed-shell stand-in for the centre), with single points and forces by B3LYP-D4 in C-PCM water in PySCF, 2 runs (23 to 27 atoms): 824 to 2,265 s each on 16 vCPUs (AMD EPYC, Intel Xeon).", "relaxation of the likeliest forms by B3LYP-D4 in C-PCM water, in PySCF, 5 runs (23 to 27 atoms): 1,080 to 6,746 s each on 16 vCPUs (AMD EPYC, Intel Xeon).", "a search by a learned potential (OrbMol-v2, with a cheap continuum), with single points by B3LYP-D4 in C-PCM water in PySCF, 2 runs (3 to 7 atoms): 18 to 44 s each on 8 vCPUs (AMD EPYC).", "relaxation of the likeliest forms by B3LYP-D4 in C-PCM water, in PySCF, 2 runs (3 to 7 atoms): 17 to 50 s each on 4 vCPUs (AMD EPYC).", "vibrations by B3LYP-D4 in C-PCM water, in PySCF, 2 runs (3 to 7 atoms): 5 to 67 s each on 4 vCPUs (AMD EPYC).", "def2-TZVPD single points in PySCF, in four functionals in SMD water, and in ωB97M-V also in C-PCM and a vacuum, 13 runs (3 to 23 atoms): 11 to 2,124 s each on 4 vCPUs (AMD EPYC, Intel Xeon).", "vibrations by B3LYP-D4 in C-PCM water, in PySCF, 4 runs (23 to 27 atoms): 817 to 2,331 s each on 16 vCPUs (AMD EPYC, Intel Xeon).", "a search of outer waters by a learned potential (OrbMol-v2, with a cheap continuum), 6 runs (43 to 63 atoms): 651 to 1,704 s each on 32 vCPUs (AMD EPYC).", "relaxation with outer waters by B3LYP-D4 in C-PCM water, in PySCF, 4 runs (43 to 59 atoms): 320 to 1,500 s each on 16 vCPUs (AMD EPYC, Intel Xeon).", "vibrations with outer waters by B3LYP-D4 in C-PCM water, in PySCF, 10 runs (43 to 63 atoms): 1,238 to 4,608 s each on 32 vCPUs (AMD EPYC, Intel Xeon).", "def2-TZVPD single points in PySCF, in three functionals in SMD water, 3 runs (59 to 63 atoms): 1,069 to 1,632 s each on 32 vCPUs (AMD EPYC, Intel Xeon).", "def2-TZVPD single points in PySCF, in three functionals in SMD water, 3 runs (43 atoms): 411 to 801 s each on 16 vCPUs (AMD EPYC).", "def2-TZVPD single points in PySCF, in four functionals in SMD water, and in ωB97M-V also in C-PCM and a vacuum, 9 runs (24 to 27 atoms): 1,069 to 2,084 s each on 8 vCPUs (AMD EPYC, Intel Xeon).", "vibrations by B3LYP-D4 in C-PCM water, in PySCF (24 atoms): 1,101 s on 32 vCPUs (Intel Xeon).", "relaxation with outer waters by B3LYP-D4 in C-PCM water, in PySCF, 2 runs (63 atoms): 1,320 to 1,538 s each on 32 vCPUs (AMD EPYC, Intel Xeon)."]}